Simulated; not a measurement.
{"step": "ring-C5* → CCCCC*", "abbreviations": {"ring-C5": "a ring of bare carbon atoms, C5"}, "face": "Ru(0001)", "about": "Part of a survey of atoms and small clusters of C, B, Si and P, some with N or O, which a precursor or co-reactant might leave in the thermal atomic layer deposition of Ru on itself. The slab was cut from the crystal at rev-vdW-DF2's lattice (a = 2.711, c = 4.276 Å), and is 6.4 Å thick, with its lowest 50% of atoms held. In rev-vdW-DF2's tests of this slab with Cl, CO and an adatom, a finer k-mesh than the energies' moved an energy of adsorption by up to 0.01 eV (0.5%), a wider cell (where the site was the same) by 0.01 eV (0.6%), and more held layers by 0.07 eV (3.3%), where the percentages are of those energies' mean size.", "method": "Plane-wave PAW DFT in our DFT code. rev-vdW-DF2 made the structures and vibrations, from starts that learned potentials proposed, and r²SCAN+rVV10, optB88-vdW and RPBE are single points on those structures. optB88-vdW is close kin to rev-vdW-DF2, so their agreement shows little, and RPBE has no dispersion, so it binds large fragments too weakly. A star marks what is adsorbed. Each fragment is alone in its cell on a clean face, where a film that grows is crowded and rough. Energies are electronic, with no zero-point energy unless they say so. The slab is Ru64, with its lowest 32 atoms held, in a cell of 1.02 nm² by 22.5 Å, with a dipole correction. Its k-mesh is 2×2 shifted for structures and 3×3 shifted for energies, which are extrapolated from a Gaussian smearing of 0.2 eV. Each energy had a search for lower electronic states. rev-vdW-DF2's also tested for a magnet, and the other methods have spin only where it found one. Wavenumbers are with the slab held still, so by the reduced mass the stretch of a bond to one of its atoms is too low, by up to about half where that atom is much the lighter. Reactants and products are each at their lowest found, and apart, from runs that aren't among those timed here. Atoms count as bonded within 1.22 times the sum of their covalent radii plus 0.1 Å, and hollows of different stacking aren't told apart.", "search": "The learned potential PET-MAD began 18 scans and 40 guesses with the bonds half made, and refined the lowest, which it also tried at 24 other places. Another learned potential climbed from 32 copies of the lowest tops. DFT tried 2 of the lowest paths, and a lower one may exist. Moves between sites and conformers are taken to be faster than the step. One calculator jumped between all these structures, which is the likely cause of any warning on its trajectory's energy.", "known_errors": ["Against 15 barriers of small molecules on Ru, Rh, Ir and NiAl, derived from measurements (three are those of functionals that match molecular beams, one of them RPBE), the mean absolute error was 0.41 eV (46% of the mean size) in rev-vdW-DF2, 0.50 (55%) in r²SCAN+rVV10, 0.35 (39%) in optB88-vdW and 0.16 (18%) in RPBE. On average rev-vdW-DF2 put the 7 from the gas 0.56 eV (77%) too low, the 5 splittings on the surface 0.29 eV (31%) too low and the 3 recombinations 0.28 eV (22%) too high. In rev-vdW-DF2, 29 differences between them of over 0.2 eV (0.87 on average) were 58% off, and 86% had the right sign. So rev-vdW-DF2 missed our pass mark (0.2 eV and 25%, with differences under 50% off and 85% right in sign). RPBE met it. Trends between faces are barely tested. No measured case had a halogen, a precursor or a large ligand, or was on Mo or a silicide.", "No measured case had B, Si, P, a bare cluster or a C–C scission, and the error in an energy of formation grows with each atom.", "A random 162 steps were searched again on PET-MAD alone, about three times as hard and from another seed. In rev-vdW-DF2 its top was over 0.1 eV lower (about 14% of a typical barrier) in 24, and that much higher in 11. Only 10 of the lower ones were converged saddles that lead to the products, and those were at most 0.5 eV lower.", "As a test of the program alone, VASP made r²SCAN+rVV10 single points on the same structures for 1099 steps of smaller fragments without spin. Its barriers differed from our DFT code's by a mean 0.004 eV (0.6% of their mean size), and by at most 0.03."], "outcome": "The top is a saddle that was converged on DFT's forces, with a negative curvature along its mode. DFT relaxations from its two sides gave the structures before and after it. Those could stop at 0.05 eV/Å, so either may be a shelf and no true minimum.", "top_above_the_reactants_eV": {"rev-vdW-DF2": 0.35, "r²SCAN+rVV10": 0.35, "optB88-vdW": 0.32, "RPBE": 0.36, "range": "0.04 eV, 12% of their mean size (0.03 eV without RPBE)"}, "reaction_energy_eV": {"rev-vdW-DF2": -1.5, "r²SCAN+rVV10": -1.63, "optB88-vdW": -1.6, "RPBE": -1.51, "range": "0.13 eV, 8% of their mean size (0.13 eV without RPBE)", "signs": "agree"}, "rates": {"about": "By transition-state theory, at kT/h over the highest in free energy of the top and the two sides, with no tunnelling, diffusion or count of equivalent paths. Where two fragments meet, a constant is per site, and is to be multiplied by both coverages. The adsorbate's atoms vibrate harmonically on a rigid slab, with imaginary modes and those under 50 cm⁻¹ raised to that, which understates the entropy of what is loosely bound.", "°C": [200, 300, 400], "forward": {"rev-vdW-DF2_zero_point_change_to_the_top_eV": -0.04, "rev-vdW-DF2_prefactor_over_the_top_at_300_°C_per_s": "8.8e+12", "log10_rate_constant_per_s": {"rev-vdW-DF2": [9.6, 10.3, 10.7], "r²SCAN+rVV10": [9.6, 10.2, 10.7], "optB88-vdW": [9.9, 10.5, 10.9], "RPBE": [9.4, 10.1, 10.6], "range": [0.5, 0.4, 0.3], "range_without_RPBE": [0.3, 0.3, 0.2]}}, "backward": {"rev-vdW-DF2_zero_point_change_to_the_top_eV": -0.01, "rev-vdW-DF2_prefactor_over_the_top_at_300_°C_per_s": "1.6e+12", "log10_rate_constant_per_s": {"rev-vdW-DF2": [-7.4, -4.0, -1.6], "r²SCAN+rVV10": [-8.8, -5.2, -2.6], "optB88-vdW": [-8.2, -4.7, -2.2], "RPBE": [-7.7, -4.2, -1.8], "range": [1.4, 1.2, 1.0], "range_without_RPBE": [1.4, 1.2, 1.0]}}}, "in_rev-vdW-DF2": {"apart": {"ring-C5*": "C to 2 Ru (×3); C to 3 Ru (×2)", "CCCCC*": "C to 3 Ru (×3); C to 1 Ru (×2)"}, "along_the_path": {"before": {"eV_against_the_top_on_the_structures_mesh": -0.34, "parting_C1–C2_Å": 1.51, "bonded": "C to 3 Ru (×2); C to 2 Ru (×3)"}, "top": {"eV_against_the_top_on_the_structures_mesh": 0.0, "parting_C1–C2_Å": 1.99, "bonded": "C to 3 Ru; C to 2 Ru (×4)"}, "after": {"eV_against_the_top_on_the_structures_mesh": -0.9, "parting_C1–C2_Å": 3.06, "bonded": "C to 3 Ru (×3); C to 2 Ru (×2)"}}, "at_the_top": {"bonds_to_the_slab_Å": {"C1–Ru(s)": [2.1, 2.12, 2.21], "C2–Ru(s)": [1.99, 2.17], "C3–Ru(s)": [2.11, 2.14], "C4–Ru(s)": [2.12, 2.13], "C5–Ru(s)": [2.12, 2.14]}, "own_bonds_Å": {"C2–C3": 1.43, "C3–C4": 1.46, "C1–C5": 1.46, "C4–C5": 1.49}, "bader_charge_e": -1.53, "bader_charges_e": {"C1": -0.45, "C2": -0.34, "C3": -0.24, "C4": -0.23, "C5": -0.27}, "work_function_eV": {"clean": 5.3, "with_it": 5.49}, "d_band_centre_of_the_bonded_atoms_when_clean_eV": -1.46, "largest_move_of_a_slab_atom_Å": 0.16, "wavenumbers_cm-1": "392i 154 260 310 456 464 488 546 608 662 718 880 947 995 1098", "structure_Å": "C1 0.00 0.00 1.41; C2 -1.57 1.21 1.52; C3 -0.87 2.45 1.64; C4 0.59 2.40 1.63; C5 1.06 0.99 1.57; Ru(s) -1.50 -0.99 0.12; Ru(s) 1.26 -1.06 0.08; Ru(s) -0.16 1.44 -0.11; Ru(s) -2.96 1.26 0.09; Ru(s) -1.51 3.74 0.10; Ru(s) 1.22 3.74 0.12; Ru(s) 2.56 1.30 0.09"}}, "run_times": ["a search for a fragment's poses with the learned potential PET-MAD (69 atoms): 250 s on 16 vCPUs (AMD EPYC).", "a search for a step's saddles with the learned potential PET-MAD (69 atoms): 328 s on 16 vCPUs (AMD EPYC).", "rev-vdW-DF2 search for a saddle and its ends in our DFT code, with the learned potential PET-MAD choosing the steps (69 atoms): 394 s on 16 vCPUs (AMD EPYC).", "rev-vdW-DF2 relaxation of a slab in our DFT code (64 atoms): 29 s on 16 vCPUs (AMD EPYC).", "rev-vdW-DF2 single point on a slab in our DFT code, with a search for lower electronic states, 3 runs (64 to 69 atoms): 16 to 763 s each on 16 vCPUs (AMD EPYC, Intel Xeon).", "r²SCAN+rVV10 single point on a slab in our DFT code, with a search for lower electronic states, 2 runs (64 to 69 atoms): 130 to 448 s each on 16 vCPUs (AMD EPYC, Intel Xeon).", "optB88-vdW single point on a slab in our DFT code, with a search for lower electronic states, 2 runs (64 to 69 atoms): 32 to 62 s each on 16 vCPUs (AMD EPYC).", "RPBE single point on a slab in our DFT code, with a search for lower electronic states, 2 runs (64 to 69 atoms): 24 to 81 s each on 16 vCPUs (AMD EPYC, Intel Xeon).", "searches for saddles and their ends with a learned potential, and not DFT (69 atoms): 14 s on one shared H100.", "rev-vdW-DF2 force constants of an adsorbate by finite differences in our DFT code (69 atoms): 1,465 s on 16 vCPUs (Intel Xeon)."]}